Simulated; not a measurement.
{"formula": "Sr5Nb4O15", "space_group": "P-3c1", "property": "the electronic and static permittivities, Born charges and optical vibrations at Γ", "method": {"name": "the dielectric response, starting from the crystal as relaxed in PBE0", "program": "our DFT code", "run_in": "PBE0", "by_quantity": ["birefringence: PBE0, of the electrons alone, at long wavelengths; in size", "refractive index: PBE0, of the electrons alone, at long wavelengths"], "in_general": "Perturbation theory gives the electronic permittivity and, except in most magnets, the Born charges. Where it can't take the ground state's functional, another stands in. Harmonic vibrations give the ions' part. Against measurements, r²SCAN's electronic permittivity was typically 5% off (HSE06's 2%), at worst 31% high or 66% low, and the top frequency 3%. Across 120 crystals, r²SCAN's static permittivity was typically 4% off below 20, and 21% above. Our DFT code gives the electrons' response and force constants. A repeat uses VASP. Our own scripts take slopes where runs give only forces or Berry phases, impose symmetry and sum rules, find the modes, and apply Gonze and Lee's formulas.", "caveats": ["Our DFT code calculated the response to a field and the vibrations at Γ by perturbation theory in PBE0, for the relaxed crystal. The force constants come from a coarser k-mesh than usual, and are corrected by the change that r²SCAN shows between the two. The field's k-mesh was a little too coarse. So the response is corrected by two thirds of the change that r²SCAN shows from that mesh to a converged one, since HSE06's electronic permittivity changed by about that share in our tests.", "Those differ slightly, which adds to the error of any difference between the runs, and can by itself fail a check."]}, "values": {"electronic_permittivity": 4.19, "static_permittivity": 80.7, "refractive_index": 2.047, "birefringence": 0.126, "lowest_optical_vibration_at_Γ_in_cm⁻¹": 40, "highest_vibration_at_Γ_without_the_longitudinal_shift_in_cm⁻¹": 871, "highest_vibration_at_Γ_with_the_longitudinal_shift_in_cm⁻¹": 872}, "structure": {"cell": {"a": 5.654, "c": 22.979}, "sites": [["Sr", "2a", 0, 0, 0.25], ["Sr", "4d", "1/3", "2/3", 0.0288], ["Sr", "4d", "1/3", "2/3", 0.3581], ["Nb", "4c", 0, 0, 0.0913], ["Nb", "4d", "1/3", "2/3", 0.1974], ["O", "6f", 0.458, 0, 0.25], ["O", "12g", 0.0999, 0.3301, 0.4437], ["O", "12g", 0.1209, 0.3328, 0.6544]], "relaxed_in": "PBE0", "starting_structure": "a measured one from the Crystallography Open Database"}, "notes_on_the_results": {"notes": ["Our DFT code calculated the response to a field and the vibrations at Γ by perturbation theory in PBE0, for the relaxed crystal. The force constants come from a coarser k-mesh than usual, and are corrected by the change that r²SCAN shows between the two. The field's k-mesh was a little too coarse. So the response is corrected by two thirds of the change that r²SCAN shows from that mesh to a converged one, since HSE06's electronic permittivity changed by about that share in our tests. Uncorrected, its mean is 4.17.", "Electronic permittivity ε∞, with the ions held: 4.36 in the plane of a and b and 3.85 along c, with a mean of 4.19. Well below the gap and above the vibrations, the mean gives a refractive index of 2.047, and the birefringence is 0.126, with the lower index for a field along c.", "Born charges in e, as means over directions, with their range over an element's sites: Sr +2.39 to +2.91, Nb +5.94 to +7.21, O −2.91 to −2.38.", "Static permittivity, with the ions free and the cell held: 109 in the plane of a and b and 23.0 along c, with a mean of 80.7. Of the 76.5 that the ions add to the mean, 36.1 comes from the vibration at 64 cm⁻¹ (kinetic energy 57% O, 30% Sr and 13% Nb), 11.9 from that at 52 cm⁻¹ (44% Sr, 32% O and 23% Nb) and 9.62 from that at 129 cm⁻¹ (61% Sr and 36% O). The polar vibrations' mean frequency, weighted by what each adds and taken over inverse squares, is 72 cm⁻¹.", "Optical vibrations at Γ, without the longitudinal shift, run from 40 to 871 cm⁻¹, and number 141. The lowest one's kinetic energy is 37% O, 32% Nb and 31% Sr, and the highest one's 98% O. With the field that a long polar wave brings, the highest frequency in any direction is 872 cm⁻¹."]}, "run_times": {"this_calculation": ["Our DFT code, PBE0 DFPT Γ-point phonons with their ground state (48 atoms, 9 k-points): 38 min on 32 vCPUs (AMD EPYC).", "Our DFT code, r²SCAN DFPT Γ-point phonons with their ground state, 2 runs (48 atoms): 1.7 min (9 k-points) and 2.5 min (16 k-points) on 16 vCPUs.", "Our DFT code, PBE0 single point (48 atoms, 9 k-points): 35 s on 16 vCPUs (AMD EPYC).", "Our DFT code, PBE0 DFPT permittivity and Born charges with their ground state (48 atoms, 9 k-points): 12 min on 32 vCPUs (Intel Xeon).", "Our DFT code, r²SCAN DFPT permittivity and Born charges with their ground state (48 atoms, 9 k-points): 3.1 min on 16 vCPUs (Intel Xeon).", "Our DFT code, r²SCAN DFPT permittivity and Born charges with their ground state (48 atoms, 16 k-points, further k-points of its own for the field's response): 57 s on 16 vCPUs (AMD EPYC).", "Together these used 29 vCPU-hours."]}}